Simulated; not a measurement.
{"formula": "MnV2O4", "space_group": "I4_1/a", "property": "relaxed structure and ground state", "method": {"name": "r²SCAN+U (U = 1.7 eV on Mn and 1 eV on V)", "program": "dft", "in_general": "The crystal is relaxed with density functional theory in a plane-wave PAW code, using r²SCAN+U, with spin. That is r²SCAN, a meta-GGA functional, with Dudarev's U of 1.4 eV on Ti, 1 eV on V, 1 eV on Cr, 1.7 eV on Mn, 2.5 eV on Fe, 2.3 eV on Co, 2.4 eV on Ni, 2.7 eV on Mo and 3 eV on W. DFT starts from a learned potential's guess (PET-MAD or PET-OMat) where that lies near the starting structure, and from the starting structure too where the guess goes far. A few collinear magnetic orders are tried wherever a moment survives, and the relaxation keeps the starting symmetry unless such an order, or an order of the orbitals, lowers it. All this is at 0 K, for perfectly ordered crystals, without zero-point energy, spin–orbit coupling or long-range dispersion forces. Each U acts on the metal's d orbitals, made orthogonal to its neighbours' orbitals. Shinagawa et al. fitted the values to oxides' enthalpies and cathodes' voltages (2026, arXiv:2611.35542), and we refitted V's and Fe's to measured enthalpies, since theirs act on other orbitals and are too strong on these. With a U the d electrons can settle in several states, so the DFT code searches for the lowest within the cell. Where its orbitals have less symmetry than the crystal, the atoms are free to follow. Bonding puts some charge into orbitals that are formally empty, most often under 0.4 of an electron for each orbital and spin, but up to about 0.75 in those that point at the anions around trivalent or tetravalent Mn or Ni. So a d shell's printed occupations add up to more than its ion's count, by about 0.3 for a divalent ion in an oxide, 1 for a trivalent one, 2 for a tetravalent one, and 2 to 4.5 where it is formally empty.", "caveats": ["The reference energies of O₂, F₂, Cl₂ and each metal with a U, and most values of U, were fitted to measured formation enthalpies, which may have included this crystal's."]}, "structure": {"origin_choice": 2, "cell": {"a": 6.107, "c": 8.327}, "sites": [["Mn", "4a", 0, 0.25, 0.125], ["V", "8d", 0, 0, 0.5], ["O", "16f", 0.0083, 0.0287, 0.7401]], "relaxed_in": "r²SCAN+U (U = 1.7 eV on Mn and 1 eV on V)", "starting_structure": "a measured one from the Crystallography Open Database", "before_relaxation": {"space_group": "Fd-3m", "origin_choice": 2, "cell": {"a": 8.52}, "sites": [["Mn", "8a", 0.125, 0.125, 0.125], ["V", "16d", 0.5, 0.5, 0.5], ["O", "32e", 0.2633, 0.2633, 0.2633]]}}, "values": {"volume_Å3_per_atom": 11.09, "density_g_per_cm3": 4.72, "formation_energy_eV_per_atom": -2.419, "band_gap_eV": 1.35, "least_direct_gap_eV": 1.38, "magnetic_order": "ferrimagnetic", "net_spin_moment_μB_per_formula_unit": 1.0, "largest_atomic_spin_moment_μB": 4.02}, "measured": ["Measured at an unlisted temperature, in space group Fd-3m: a = 8.520 Å (Comptes Rendus Hebdomadaires des Seances de l'Academie des Sciences 255, 2244, 1962; COD 9014940). The relaxed volume is 0.4% larger. The relaxed crystal is less symmetric than the measured one: its cell's shape differs by strains of up to 2.4%, and its atoms are displaced by up to 0.06 Å."], "notes_on_the_results": {"notes": ["Relaxed MnV₂O₄: space group I4_1/a, 14 atoms in the primitive cell, 11.09 Å³ per atom, 4.72 g/cm³", "The crystal began in space group Fd-3m with 14 atoms in the primitive cell, and lost some of that symmetry.", "Neighbours: Mn has 4 O at 2.04 Å [MnO₄ tetrahedron]. V has 6 O (2 at 2.00, 2 at 2.01 and 2 at 2.08 Å) [VO₆ octahedron, angles 83 to 97°]. O has 3 V (1 at 2.00, 1 at 2.01 and 1 at 2.08 Å) and 1 Mn at 2.04 Å. The shortest V–V distance is 3.00 Å, Mn–V 3.48 Å and Mn–Mn 3.70 Å.", "Formation energy: −2.419 eV per atom, from Mn's fitted energy, V's fitted energy and O₂'s fitted energy.", "Magnetism: ferrimagnetic, with a net moment of 1.00 μB per formula unit (μ₀M = 0.150 T). Spins are parallel out to 3.05 Å, and opposed in all of the Mn–V pairs at 3.48 Å and in all at 3.57 Å. The moments within atomic spheres, whose radii are about 0.4 of each atom's shortest bond and so grow with it, are Mn 4.02, V −1.51 μB.", "This is the lowest state found from 13 collinear starts. On the structure relaxed from parallel spins, rougher runs with fewer k-points give the states these energies in meV per Mn or V atom, by the share of pairs that are opposed: this order (none of V–V at 3.01 Å, all of Mn–V at 3.48 Å and none of Mn–Mn at 3.70 Å), −26; half of V–V at 3.01 Å, half of Mn–V at 3.48 Å and all of Mn–Mn at 3.70 Å, −20; half of V–V at 3.01 Å, 3/4 of Mn–V at 3.48 Å and none of Mn–Mn at 3.70 Å, −18.7; all of V–V at 3.01 Å, half of Mn–V at 3.48 Å and all of Mn–Mn at 3.70 Å, −0.7; parallel, 0. With each relaxed and with the full k-points, this state lies 27 meV per Mn or V atom below parallel spins. The list leaves out further states, from −18.1 up.", "Occupations of the d shells' natural orbitals, out of 1 for each spin, with U = 1.7 eV on Mn and 1 eV on V: Mn, majority 0.99 × 4, 0.98 and minority 0.08 × 3, 0.03 × 2; V, majority 0.99, 0.96, 0.27, 0.23, 0.15 and minority 0.23, 0.21, 0.10, 0.08, 0.07.", "These electrons may settle in several states, and this is the lowest that a search found in this cell. Their orbitals have less symmetry than the starting structure, and the atoms were free to follow. A run that starts from free atoms' orbitals, with high parallel spins, ends instead in a metal. Before any relaxation, that lies 50 meV per atom above the lowest state that a search of the orbitals finds.", "Band gap (r²SCAN+U): 1.35 eV, indirect, from a point near k = (0.48, 0.19, 0) to a point near k = (0, 0, 0.5). Both edges belong to the minority spin. The least direct gap within one spin is 1.38 eV, at a point near k = (0, 0, 0.7). Here k is in the reciprocal axes of the conventional cell."]}, "run_times": {"this_calculation": ["r²SCAN+U single point (14 atoms, 4×4×4 k-mesh, spin-polarised): 14 s on 4 vCPUs (Intel Xeon).", "r²SCAN+U search for the lowest filling of the orbitals, 3 runs (14 atoms, 16 k-points, spin-polarised, light settings): 5 s to 12 min each on 4 vCPUs (Intel Xeon), summing to 20 min.", "r²SCAN+U single point, 17 runs (14 atoms, spin-polarised): from 6 s (45 k-points, light settings) to 1.9 min (4×4×4 k-mesh) on 4 vCPUs (Intel Xeon), summing to 8.7 min.", "r²SCAN+U single point, 3 runs (28 atoms, 32 k-points, spin-polarised, light settings): 17 to 79 s each on 16 vCPUs (Intel Xeon), summing to 2.3 min.", "r²SCAN+U relaxation, 7 runs (14 atoms, spin-polarised): from 9 s (6×6×6 k-mesh, 2 steps) to 73 s (5×5×5 k-mesh, 9 steps) on 16 vCPUs (Intel Xeon), summing to 3.7 min.", "r²SCAN+U single point with band energies, 2 runs (14 atoms, 288 k-points, spin-polarised): 7 s (bands at 28 k-points) and 8 s (bands at 77 k-points) on 16 vCPUs (Intel Xeon).", "Together these used 3.6 vCPU-hours."]}}